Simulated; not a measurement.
{"formula": "Ti3Ir2Zn", "space_group": "P-3m1", "property": "Mössbauer parameters", "of": {"nucleus": "193Ir"}, "method": {"name": "r²SCAN", "program": "dft", "known_error": "These runs use's own PAW data, which differ from the ground state's."}, "notes": ["Spin–orbit coupling is left out, which can move the gradients at and beside Ir. In our tests it moved some heavy elements' by next to nothing, and Bi's in Bi₂Se₃ by over half."], "structure": {"cell": {"a": 4.368, "c": 5.5}, "sites": [["Ti", "1a", 0, 0, 0], ["Ti", "2d", "1/3", "2/3", 0.3214], ["Ir", "2d", "1/3", "2/3", 0.7917], ["Zn", "1b", 0, 0, 0.5]], "relaxed_in": "r²SCAN", "starting_structure": "a calculated one from the Alexandria database"}, "values": {"sites": {"Ir": {"isomer_shift_mm_per_s": 2.14, "quadrupole_splitting_mm_per_s": 1.24, "Vzz_1e21_V_per_m2": 8.02, "asymmetry": 0, "Vzz_axis": "along c (towards a neighbouring Ti)"}}}, "ground_state": {"method": "r²SCAN", "program": "dft", "energy_above_hull_meV_per_atom": 48, "magnetic_order": "none"}, "notes_on_the_results": {"notes": ["The parameters are for atoms at rest. Velocities are for the γ ray of 73 keV. The splitting has the sign of eQVzz, for the ground level's tabulated quadrupole moment Q of +751 mb (Stone, IAEA, INDC(NDS)-0833, 2021).", "By Löwdin's projections in the DFT code, Ir's d orbitals hold 8.06 electrons, and dxy + dx²−y² − (dxz + dyz)/2 − dz² is −0.02, with z along the axis of Vzz. These counts move charge from anions to cations, so they compare only between sites with like neighbours, and to about 0.03 electron. A positive imbalance makes Vzz more positive, but uneven p orbitals, which aren't counted, often outweigh it.", "The isomer shift is against Ir metal, from the density at the nucleus by a straight line that is fitted to the measured shifts of 7 sites. So few sites make the known error itself unsure, and five of them are complex ions, which we calculated in salts of our own choice."]}, "run_times": {"this_property": ["r²SCAN single point with electric field gradients (6 atoms, 4,500 k-points): 84 s on 4 vCPUs (Intel Xeon).", "r²SCAN single point with electric field gradients on a coarser k-mesh as a check (6 atoms, 2,304 k-points): 24 s on 4 vCPUs (Intel Xeon).", "r²SCAN single point (6 atoms, 972 k-points): 17 s on 4 vCPUs (Intel Xeon).", "Together these used 8.3 vCPU-minutes."]}}